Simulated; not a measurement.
{"conductor": "Mo (bcc)", "grain_boundary": "asymmetric 40.5° boundary (5 -14 3)/(-5 -13 6) (Σ23)", "guest": "O", "series": ["One O atom in each repeat of the asymmetric 40.5° boundary (5 -14 3)/(-5 -13 6) (Σ23) of Mo (bcc)"], "method_of_the_energies": "Plane-wave PAW DFT in our DFT code, at 0 K, without vibrations or spin–orbit coupling. The periodic cell has 288 atoms, and two boundaries about 15 Å apart, which an inversion makes alike. r²SCAN relaxed its atoms (to 0.015 eV/Å, on a coarser mesh, and without the program's test for saddles) and its third vector. The energies are single points on a mesh of 14 k-points in the whole zone, in a single layer along the normal, with a Gaussian smearing of 0.15 eV extrapolated to none, and with the search for lower electronic states on. Those in PBEsol and RPBE are on r²SCAN's structures, scaled evenly to each method's own bulk volume. The plane waves fade out smoothly around 540 eV in r²SCAN, 510 eV in PBEsol and 510 eV in RPBE. The segregation energy is the cost of moving the guest to the boundary from the perfect crystal, so a negative one favours the boundary. In the perfect crystal the guest has the lowest of 3 forms that r²SCAN relaxed, in holes that a learned potential proposed or in an atom's place. That cell is fixed, and has 144 sites and 64 k-points. Any of the host's atoms that are gained or lost count at the bulk's energy. The clean boundary has the same cutoffs and k-points.", "method_of_the_resistance": "Landauer transmission at zero bias between two semi-infinite perfect crystals, from plane-wave PAW DFT in our DFT code, in r²SCAN, PBEsol and LAK (the meta-GGA of Lebeda, Aschebrock and Kümmel), all on one structure. The junction's potential comes from a slab of 433 atoms, with about 15 Å or more of each crystal, k-points that span 38 Å or more, a Gaussian smearing of 0.1 eV and no search for lower electronic states. Each crystal's potential comes from a bulk run of its own. The plane waves fade out smoothly around 540 eV in r²SCAN, 510 eV in PBEsol and 570 eV in LAK. The conductance per area, G, is averaged over the electrons' energies at 300 K, with the atoms at rest, and is summed over 42 inequivalent k-points in r²SCAN, on a fixed mesh of 10×8. With G₁ and G₂ the perfect crystals' ballistic conductances, the specific resistance is 1/G − (1/G₁ + 1/G₂)/2, a formula that takes the arriving electrons' directions to be randomised. 1 fΩ m² is 10⁻¹⁵ Ω m². The junction is one boundary of the periodic cell, cut midway to the next on each side, and not relaxed again. The program's second, refined self-consistent run was left out.", "structure_found_by": "The clean boundary is the lowest that r²SCAN relaxed after a search on learned potentials. The learned potential PET-MAD relaxed one O atom in each of 262 of the boundary's holes, which gave 86 unlike sites that lie within 4 Å of its plane and beside a disturbed atom. This series takes that potential's three lowest, and others spread evenly over its ranks. This one was number 2 from the lowest, and r²SCAN relaxed it, with no annealing. The guests repeat with the cell.", "tests": "For three lone O and C atoms at such boundaries in Ru and Cu, finer meshes at the boundary changed the segregation energy by at most 0.025 eV (2.5%). A finer sum over k-points, with 15 Å of each crystal in place of 11, changed the added resistance by at most 3% of itself. Thicker grains weren't tested with a guest. Without one, grains about 1.7 times as thick changed the resistance by 7% in MoSi2, by 4% in Cu and by under 2% in seven other conductors. On 15 ordered grain boundaries in 11 conductors, 25 Å of each crystal in the slab changed the resistance by at most 0.5%. As a second code, SIESTA with TBtrans repeated 21 of our smaller general boundaries and faults in PBEsol, on the same structures and by the same formula. Of those, 9 had guests, and all were drawn at random. Our DFT code's whole resistance differed from SIESTA's by a median 0.9%, and by at most 19%.", "lab_check": "We found no usable measurement of what a known amount of an impurity adds to a boundary's resistance. On elemental metals' clean boundaries this method missed its lab check, as in earlier studies, since real polycrystals resisted up to several times as much. These energies haven't been compared with measurements.", "geometry": {"chosen": "At random, from the boundaries with unlike planes on the two sides that fit a small periodic cell, are turned by over 15° and lie over 10° from a symmetric one, leaving out those near Σ3 to Σ11. It stands for a general boundary, but isn't a draw from a real film's.", "lower grain": {"plane": "(5 -14 3)", "along_x": "[-1 -1 -3]"}, "upper grain": {"plane": "(-5 -13 6)", "along_x": "[-1 -1 -3]"}, "disorientation_deg": 40.5, "that_smallest_equivalent_rotation's_axis_from_the_boundary's_normal_deg": 90, "sigma": 23, "largest_strain_of_either_grain_in_the_plane_percent": 0.0, "r²SCAN_lattice_constants_A": [3.151, 3.151, 3.151]}, "guests_per_nm2": 0.66, "segregation_energy_eV": {"r²SCAN": -2.63, "PBEsol": -2.56, "RPBE": -2.45}, "resistance": {"r²SCAN": {"specific_resistance_fOhm_m2": 0.979, "conductance_per_fOhm_m2": 0.5554, "perfect_crystal's_ballistic_conductance_per_fOhm_m2": {"lower grain": 1.23, "upper grain": 1.21}, "percent_of_channels_reflected": {"lower grain": 54.7, "upper grain": 54.1}, "percent_that_must_reflect_for_want_of_a_channel_at_the_same_wavevector_of_this_cell": {"lower grain": 4.0, "upper grain": 3.0}, "change_in_the_resistance_on_every_other_k_point_percent": 1.4}, "PBEsol": {"specific_resistance_fOhm_m2": 0.938, "conductance_per_fOhm_m2": 0.5765, "perfect_crystal's_ballistic_conductance_per_fOhm_m2": {"lower grain": 1.26, "upper grain": 1.25}, "percent_of_channels_reflected": {"lower grain": 54.4, "upper grain": 53.8}, "percent_that_must_reflect_for_want_of_a_channel_at_the_same_wavevector_of_this_cell": {"lower grain": 4.0, "upper grain": 3.0}, "change_in_the_resistance_on_every_other_k_point_percent": 0.2}, "LAK": {"specific_resistance_fOhm_m2": 1.03, "conductance_per_fOhm_m2": 0.5301, "perfect_crystal's_ballistic_conductance_per_fOhm_m2": {"lower grain": 1.18, "upper grain": 1.16}, "percent_of_channels_reflected": {"lower grain": 55.2, "upper grain": 54.4}, "percent_that_must_reflect_for_want_of_a_channel_at_the_same_wavevector_of_this_cell": {"lower grain": 4.0, "upper grain": 3.0}, "change_in_the_resistance_on_every_other_k_point_percent": 1.5}}, "its_range_across_methods_as_percent_of_their_mean": 9.7, "resistivity_that_one_such_boundary_across_a_line_every_10_nm_would_add_uOhm_cm": {"r²SCAN": 9.79, "PBEsol": 9.38, "LAK": 10.3}, "the_clean_boundary": {"r²SCAN_energy_J_m2": 2.13, "specific_resistance_fOhm_m2": {"r²SCAN": 0.928, "PBEsol": 0.891, "LAK": 0.975}}, "added_resistance": {"fOhm_m2": {"r²SCAN": 0.052, "PBEsol": 0.047, "LAK": 0.058}, "as_percent_of_the_clean": {"r²SCAN": 5.6, "PBEsol": 5.3, "LAK": 5.9}, "agreement": "Every method has the resistance rise.", "fOhm_m2_on_every_other_k_point": {"r²SCAN": 0.055, "PBEsol": 0.046, "LAK": 0.064}}, "the_boundary": {"about": "In r²SCAN, against the perfect crystal with as many atoms. An atom is disturbed if its dozen or so nearest neighbours lie, as a root mean square, over 0.27 Å from their places on either side. Those counts, the distances and the holes are of the host's atoms alone. A guest's neighbours reach to 1.25 times its shortest bond to another element, allowing for the atoms' sizes.", "guests": [{"height_over_the_boundary's_plane_A": -0.4, "neighbours_A": [["Mo", 2.09], ["Mo", 2.09], ["Mo", 2.15], ["Mo", 2.15], ["Mo", 2.27]], "Voronoi_volume_A3": 11.5, "Bader_charge_e": -1.24}], "the_guest_in_the_bulk": {"sort": "an added atom", "neighbours_A": [["Mo", 1.94], ["Mo", 1.94], ["Mo", 2.12], ["Mo", 2.2], ["Mo", 2.28], ["Mo", 2.42]], "Voronoi_volume_A3": 9.8, "Bader_charge_e": -1.28}, "farthest_that_a_host_atom_moved_A": 0.41, "with_the_guests": {"repeat's_area_A2": 150.6, "excess_volume_A3_per_A2": 0.27, "disturbed_atoms_per_nm2": 33.2, "thickness_of_their_layer_A": 5.7, "change_in_pairs_within_3.8_A_per_nm2": {"Mo–Mo": -10.0}, "shortest_distances_A": {"Mo–Mo": {"here": 2.45, "in_the_bulk": 2.73}}, "roomiest_hole's_distance_to_its_atoms_A": {"here": 2.22, "in_the_bulk": 1.76}}, "clean": {"repeat's_area_A2": 150.6, "excess_volume_A3_per_A2": 0.23, "disturbed_atoms_per_nm2": 34.5, "thickness_of_their_layer_A": 5.6, "change_in_pairs_within_3.8_A_per_nm2": {"Mo–Mo": -10.6}, "shortest_distances_A": {"Mo–Mo": {"here": 2.42, "in_the_bulk": 2.73}}, "roomiest_hole's_distance_to_its_atoms_A": {"here": 2.12, "in_the_bulk": 1.76}}}, "structure": {"repeat_in_the_plane_A": [[10.4499, 0.0, 0.0], [0.95, 14.4074, 0.0]], "lower_crystal": {"fills_the_heights_below_A": 0.0, "vectors_A": [[-5.225, 0.0, 0.0], [-0.95, -14.4074, 0.0], [0.475, -5.1992, 0.2078]], "atoms_A": [["Mo", 10.687, 9.803, -0.104]]}, "atoms_between_A": [["Mo", 0.71, 4.619, 0.064], ["Mo", 5.932, 4.621, 0.066], ["Mo", 2.14, 13.807, 0.33], ["Mo", 7.366, 13.806, 0.332], ["Mo", 2.612, 8.606, 0.536], ["Mo", 7.835, 8.61, 0.538], ["Mo", 3.09, 3.425, 0.694], ["Mo", 8.314, 3.426, 0.696], ["Mo", 4.512, 12.604, 0.956], ["Mo", 9.735, 12.611, 0.96], ["Mo", 4.992, 7.423, 1.158], ["Mo", 10.212, 7.425, 1.16], ["Mo", 0.238, 2.241, 1.312], ["Mo", 5.465, 2.237, 1.311], ["Mo", 1.659, 11.413, 1.597], ["Mo", 6.886, 11.415, 1.6], ["Mo", 2.139, 6.242, 1.765], ["Mo", 7.362, 6.238, 1.767], ["Mo", 2.621, 1.026, 1.941], ["Mo", 7.848, 1.034, 1.95], ["Mo", 4.029, 10.229, 2.225], ["Mo", 9.254, 10.233, 2.225], ["Mo", 4.517, 5.064, 2.373], ["Mo", 9.741, 5.061, 2.386], ["Mo", 5.942, 14.244, 2.575], ["Mo", 11.164, 14.244, 2.576], ["Mo", 1.182, 9.049, 2.86], ["Mo", 6.408, 9.042, 2.862], ["Mo", 1.664, 3.862, 2.958], ["Mo", 6.885, 3.869, 2.96], ["Mo", 3.09, 13.032, 3.251], ["Mo", 8.316, 13.046, 3.259], ["Mo", 8.771, 7.873, 3.441], ["Mo", 3.537, 7.87, 3.467], ["Mo", 4.053, 2.673, 3.576], ["Mo", 9.269, 2.672, 3.579], ["Mo", 5.434, 11.85, 3.869], ["Mo", 10.653, 11.865, 3.87], ["Mo", 0.721, 6.664, 4.073], ["Mo", 5.951, 6.674, 4.081], ["Mo", 1.203, 1.473, 4.171], ["Mo", 6.431, 1.488, 4.191], ["Mo", 7.827, 10.676, 4.522], ["Mo", 2.599, 10.667, 4.522], ["Mo", 8.299, 5.495, 4.672], ["Mo", 3.066, 5.481, 4.677], ["Mo", 3.614, 0.25, 4.809], ["Mo", 8.814, 0.275, 4.846], ["Mo", 10.185, 9.524, 5.138], ["Mo", 4.972, 9.508, 5.145], ["Mo", 5.468, 4.288, 5.265], ["Mo", 10.71, 4.271, 5.297], ["Mo", 1.656, 13.498, 5.442], ["Mo", 6.881, 13.492, 5.45], ["Mo", 2.634, 3.075, 5.762], ["Mo", 7.846, 3.139, 5.788], ["Mo", 2.116, 8.309, 5.802], ["Mo", 7.346, 8.292, 5.834], ["Mo", 9.723, 7.092, 6.204], ["Mo", 4.53, 7.111, 6.246], ["Mo", 3.969, 12.363, 6.338], ["Mo", 9.182, 12.415, 6.347], ["Mo", 10.198, 1.885, 6.432], ["Mo", 5.0, 1.893, 6.454], ["Mo", 1.03, 11.188, 6.744], ["Mo", 6.26, 11.144, 6.75], ["Mo", 2.307, 0.766, 6.953], ["Mo", 1.687, 5.731, 7.066], ["Mo", 7.444, 0.832, 7.07], ["Mo", 6.844, 5.945, 7.18], ["Mo", 3.549, 9.902, 7.385], ["Mo", 8.781, 9.962, 7.4], ["Mo", 3.936, 4.552, 7.496], ["Mo", 9.152, 4.575, 7.539], ["Mo", 5.941, 13.98, 7.773], ["Mo", 11.192, 14.069, 7.805], ["O", 0.773, 7.432, 7.869], ["Mo", 6.641, 3.274, 8.035], ["Mo", 1.401, 2.963, 8.131], ["Mo", 5.987, 9.043, 8.267], ["Mo", 0.731, 9.4, 8.562], ["Mo", 9.245, 7.177, 8.67], ["Mo", 4.154, 6.981, 8.675], ["Mo", 2.231, 11.862, 8.933], ["Mo", 7.43, 11.813, 8.939], ["Mo", 9.172, 2.102, 9.188], ["Mo", 3.457, 14.165, 9.203], ["Mo", 8.702, 14.078, 9.219], ["Mo", 3.966, 2.131, 9.22], ["Mo", 10.631, 4.562, 9.658], ["Mo", 5.371, 4.527, 9.713], ["Mo", 1.546, 6.825, 9.78], ["Mo", 6.725, 6.761, 9.859], ["Mo", 4.567, 11.352, 9.892], ["Mo", 3.085, 9.052, 9.942], ["Mo", 9.786, 11.362, 9.974], ["Mo", 8.245, 9.07, 9.986], ["Mo", 5.896, 13.694, 10.387], ["Mo", 11.126, 13.689, 10.404], ["Mo", 6.331, 1.629, 10.422], ["Mo", 1.089, 1.65, 10.517], ["Mo", 2.555, 3.968, 10.701], ["Mo", 7.796, 3.945, 10.72], ["Mo", 9.157, 6.247, 11.064], ["Mo", 3.914, 6.249, 11.111], ["Mo", 5.389, 8.578, 11.185], ["Mo", 10.616, 8.583, 11.199], ["Mo", 1.634, 10.857, 11.322], ["Mo", 6.847, 10.854, 11.336], ["Mo", 3.061, 13.189, 11.585], ["Mo", 8.274, 13.182, 11.596], ["Mo", 8.713, 1.13, 11.76], ["Mo", 3.502, 1.142, 11.762], ["Mo", 10.136, 3.425, 12.018], ["Mo", 4.916, 3.411, 12.045], ["Mo", 1.114, 5.763, 12.282], ["Mo", 6.352, 5.754, 12.302], ["Mo", 2.539, 8.076, 12.454], ["Mo", 7.767, 8.072, 12.475], ["Mo", 3.992, 10.391, 12.588], ["Mo", 9.221, 10.392, 12.601], ["Mo", 5.406, 12.686, 12.778], ["Mo", 10.641, 12.691, 12.797], ["Mo", 5.886, 0.62, 13.007], ["Mo", 0.664, 0.625, 13.018], ["Mo", 7.294, 2.922, 13.216], ["Mo", 2.065, 2.933, 13.234], ["Mo", 3.487, 5.236, 13.498], ["Mo", 8.716, 5.236, 13.501], ["Mo", 10.137, 7.566, 13.695], ["Mo", 4.913, 7.574, 13.704], ["Mo", 1.13, 9.882, 13.864], ["Mo", 6.354, 9.88, 13.867], ["Mo", 2.562, 12.195, 14.043], ["Mo", 7.786, 12.199, 14.046], ["Mo", 8.265, 0.123, 14.263], ["Mo", 3.04, 0.127, 14.27], ["Mo", 9.671, 2.425, 14.495], ["Mo", 4.45, 2.428, 14.501], ["Mo", 0.642, 4.739, 14.74], ["Mo", 5.869, 4.742, 14.749], ["Mo", 2.069, 7.064, 14.947], ["Mo", 7.296, 7.064, 14.957], ["Mo", 3.5, 9.378, 15.114], ["Mo", 8.723, 9.378, 15.127]], "upper_crystal": {"fills_the_heights_above_A": 15.225, "vectors_A": [[-5.225, 0.0, 0.0], [-0.95, -14.4074, 0.0], [1.425, 2.3177, 0.2078]], "atoms_A": [["Mo", 8.724, 9.378, 15.121]]}}, "run_times": ["relaxations of the guest in the boundary's holes, on the learned potential PET-MAD (288 atoms): 1,508 s on 32 vCPUs (AMD EPYC).", "r²SCAN relaxation of the boundary with its guest, in our DFT code (288 atoms): 29 s on one H200.", "r²SCAN single points of the grains' perfect crystals, in our DFT code, 2 runs (1 atoms): 8 to 12 s each on one H200.", "r²SCAN relaxation of the clean boundary, in our DFT code (286 atoms): 16 s on one H200.", "relaxations of the guest in the perfect crystal's holes, on the learned potential PET-MAD (145 atoms): 72 s on 32 vCPUs (AMD EPYC).", "r²SCAN relaxation of the guest in the perfect crystal, in our DFT code, 3 runs (144 to 145 atoms): 22 to 33 s each on one H200.", "r²SCAN single point of the perfect supercell, in our DFT code, 2 runs (144 atoms): 8 to 79 s each on one H200.", "r²SCAN single point of the guest in the perfect crystal, in our DFT code (145 atoms): 90 s on one H200.", "PBEsol relaxation of the bulk, in our DFT code (1 atoms): 7 s on 16 vCPUs (AMD EPYC).", "PBEsol single point of the guest in the perfect crystal, in our DFT code (145 atoms): 57 s on one H200.", "PBEsol single point of the perfect supercell, in our DFT code (144 atoms): 38 s on one H200.", "RPBE relaxation of the bulk, in our DFT code (1 atoms): 9 s on 16 vCPUs (AMD EPYC).", "RPBE single point of the guest in the perfect crystal, in our DFT code (145 atoms): 58 s on one H200.", "RPBE single point of the perfect supercell, in our DFT code (144 atoms): 38 s on one H200.", "r²SCAN single point of the bicrystal with its guests, in our DFT code (288 atoms): 174 s on one H200.", "PBEsol single point of the bicrystal with its guests, in our DFT code (288 atoms): 83 s on one H200.", "PBEsol single points of the grains' perfect crystals, in our DFT code (1 atoms): 18 s on one H200.", "RPBE single point of the bicrystal with its guests, in our DFT code (288 atoms): 92 s on one H200.", "RPBE single points of the grains' perfect crystals, in our DFT code (1 atoms): 10 s on one H200.", "r²SCAN single point of the bicrystal, in our DFT code (286 atoms): 163 s on one H200.", "PBEsol single point of the bicrystal, in our DFT code (286 atoms): 86 s on one H200.", "RPBE single point of the bicrystal, in our DFT code (286 atoms): 91 s on one H200.", "r²SCAN transmission in our DFT code, 2 runs (432 to 433 atoms): 535 to 554 s each on one H200.", "PBEsol transmission in our DFT code, 2 runs (432 to 433 atoms): 519 to 567 s each on one H200.", "LAK transmission in our DFT code, 2 runs (432 to 433 atoms): 592 to 610 s each on one H200.", "r²SCAN relaxation of the boundary with its guests taken out again, in our DFT code (286 atoms): 23 s on one H200."]}